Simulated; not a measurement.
{"series": "Ions by the loss of X from MoX2 (X doubly bound), in the gas", "what_changes": "the ligand X", "about": "These values are gathered from the members' own records, and the series may have further members that aren't given here. A pair of members is compared in the methods that have both. The methods disagree on it if two put it in opposite orders, each by more than any stated margin, and it's otherwise too close to tell if one is within that margin. Signs are counted likewise. A percentage is null where the mean size is within the margin. Agreement between methods doesn't show that they're right.", "quantities": [{"quantity": "the threshold at 0 K of dissociative attachment, with the electron on what is lost, in eV", "methods_and_checks": ["A threshold is the least energy that an electron has to bring for the parts at rest, with no barrier or resonance calculated, and a negative one means that the step gives out energy. Single points in PySCF, in a triple-zeta basis with diffuse functions (quadruple zeta for CCSD(T)), on ωB97X-D3(BJ) structures, with a shared spin–orbit shift and, unless the value is vertical, zero-point energy. A member may never have been made. Each ion has the lowest form that any start reached. Other isomers weren't searched for, and may lie lower. Thresholds of attachment aren't checked against measurements."], "members": [{"member": "e⁻ + MoO2 → MoO + O⁻ (X = O)", "note": "CCSD(T) is unsure, since its triples move it by 0.61 eV for this value.", "ωB97M-V": 4.78, "PBE0-D3(BJ)": 4.79, "r²SCAN-D4": 5.06, "B2GP-PLYP-D3(BJ)": 5.27, "CCSD(T)": 5.08}, {"member": "e⁻ + MoS2 → MoS + S⁻ (X = S)", "note": "CCSD(T) is unsure, since its triples move it by 0.66 eV for this value. In the reference determinant of B2GP-PLYP-D3(BJ), MoS2 is a mixture of spins (⟨S²⟩ is 2.17, against 2.00 for a pure triplet), which makes B2GP-PLYP-D3(BJ) less sure.", "ωB97M-V": 2.36, "PBE0-D3(BJ)": 2.45, "r²SCAN-D4": 2.63, "B2GP-PLYP-D3(BJ)": 3.0, "CCSD(T)": 2.69}, {"member": "e⁻ + Mo(NtBu)2 → Mo(NtBu) + NtBu⁻ (X = NtBu, tert-butylimido)", "note": "The methods disagree on the spin of Mo(NtBu)2: the singlet is lower in B2GP-PLYP-D3(BJ), by up to 0.08 eV. The relaxed Mo(NtBu)2 is taken as the triplet in every method. The methods disagree on the spin of Mo(NtBu): the quintet is lower in PBE0-D3(BJ) and r²SCAN-D4, by up to 0.35 eV. The relaxed Mo(NtBu) is taken as the triplet in every method. Its own record has more doubts.", "ωB97M-V": 4.27, "PBE0-D3(BJ)": 4.59, "r²SCAN-D4": 4.77, "B2GP-PLYP-D3(BJ)": 4.87}], "agreement": {"margin": 0.05, "all methods": {"on_each_member's_sign": {"agree": 3, "disagree": 0}, "on_each_pair's_order": {"agree": 3, "disagree": 0}}, "PBE0-D3(BJ) against ωB97M-V": {"on_each_member's_sign": {"agree": 3, "disagree": 0}, "on_each_pair's_order": {"agree": 3, "disagree": 0}, "mean_difference": 0.14, "mean_absolute_difference_as_percent_of_the_mean_size": 3.7, "mean_absolute_difference_in_changes_between_members_as_percent_of_their_mean_size": 12.8}, "r²SCAN-D4 against ωB97M-V": {"on_each_member's_sign": {"agree": 3, "disagree": 0}, "on_each_pair's_order": {"agree": 3, "disagree": 0}, "mean_difference": 0.35, "mean_absolute_difference_as_percent_of_the_mean_size": 9.2, "mean_absolute_difference_in_changes_between_members_as_percent_of_their_mean_size": 9.5}, "B2GP-PLYP-D3(BJ) against ωB97M-V": {"on_each_member's_sign": {"agree": 3, "disagree": 0}, "on_each_pair's_order": {"agree": 3, "disagree": 0}, "mean_difference": 0.577, "mean_absolute_difference_as_percent_of_the_mean_size": 15.2, "mean_absolute_difference_in_changes_between_members_as_percent_of_their_mean_size": 6.2}, "CCSD(T) against ωB97M-V": {"on_each_member's_sign": {"agree": 2, "disagree": 0}, "on_each_pair's_order": {"agree": 1, "disagree": 0}, "mean_difference": 0.315, "mean_absolute_difference_as_percent_of_the_mean_size": 8.8, "mean_absolute_difference_in_changes_between_members_as_percent_of_their_mean_size": 1.2}}}, {"quantity": "the threshold at 0 K of dissociative ionisation, in eV", "methods_and_checks": ["A threshold is the least energy that an electron has to bring for the parts at rest, with no barrier or resonance calculated, and a negative one means that the step gives out energy. Single points in PySCF, in a triple-zeta basis with diffuse functions (quadruple zeta for CCSD(T)), on ωB97X-D3(BJ) structures, with a shared spin–orbit shift and, unless the value is vertical, zero-point energy. A member may never have been made. Each ion has the lowest form that any start reached. Other isomers weren't searched for, and may lie lower. The check that follows covers only the members that are marked as within it. On 16 measured thresholds of dissociative ionisation (of halomethanes, three hydrides and three carbonyls), ωB97M-V is off by a mean of 0.25 eV (2.1%), which passes the limit of 3% that was set beforehand, as do its trends."], "members": [{"member": "e⁻ + MoO2 → MoO⁺ + O + 2 e⁻ (X = O)", "note": "The methods disagree on the spin of MoO⁺: the doublet is lower in ωB97M-V, by up to 0.10 eV. The relaxed MoO⁺ is taken as the quartet in every method. CCSD(T) is unsure, since its triples move it by 0.70 eV for this value.", "ωB97M-V": 13.79, "PBE0-D3(BJ)": 13.79, "r²SCAN-D4": 14.23, "B2GP-PLYP-D3(BJ)": 14.04, "CCSD(T)": 13.89}, {"member": "e⁻ + MoS2 → MoS⁺ + S + 2 e⁻ (X = S)", "note": "CCSD(T) is unsure, since its triples move it by 0.70 eV for this value. In the reference determinant of B2GP-PLYP-D3(BJ), MoS2 is a mixture of spins (⟨S²⟩ is 2.17, against 2.00 for a pure triplet), which makes B2GP-PLYP-D3(BJ) less sure. Its own record has more doubts.", "ωB97M-V": 11.83, "PBE0-D3(BJ)": 11.96, "r²SCAN-D4": 12.22, "B2GP-PLYP-D3(BJ)": 12.32, "CCSD(T)": 11.98}, {"member": "e⁻ + Mo(NtBu)2 → Mo(NtBu)⁺ + NtBu + 2 e⁻ (X = NtBu, tert-butylimido)", "note": "The methods disagree on the spin of Mo(NtBu)2: the singlet is lower in B2GP-PLYP-D3(BJ), by up to 0.08 eV. The relaxed Mo(NtBu)2 is taken as the triplet in every method. In the reference determinant of B2GP-PLYP-D3(BJ), Mo(NtBu)⁺ is a mixture of spins (⟨S²⟩ is 4.16, against 3.75 for a pure quartet), which makes B2GP-PLYP-D3(BJ) less sure.", "ωB97M-V": 10.54, "PBE0-D3(BJ)": 10.45, "r²SCAN-D4": 10.57, "B2GP-PLYP-D3(BJ)": 11.12}], "agreement": {"margin": 0.05, "all methods": {"on_each_member's_sign": {"agree": 3, "disagree": 0}, "on_each_pair's_order": {"agree": 3, "disagree": 0}}, "PBE0-D3(BJ) against ωB97M-V": {"on_each_member's_sign": {"agree": 3, "disagree": 0}, "on_each_pair's_order": {"agree": 3, "disagree": 0}, "mean_difference": 0.0133, "mean_absolute_difference_as_percent_of_the_mean_size": 0.6, "mean_absolute_difference_in_changes_between_members_as_percent_of_their_mean_size": 6.8}, "r²SCAN-D4 against ωB97M-V": {"on_each_member's_sign": {"agree": 3, "disagree": 0}, "on_each_pair's_order": {"agree": 3, "disagree": 0}, "mean_difference": 0.287, "mean_absolute_difference_as_percent_of_the_mean_size": 2.4, "mean_absolute_difference_in_changes_between_members_as_percent_of_their_mean_size": 12.6}, "B2GP-PLYP-D3(BJ) against ωB97M-V": {"on_each_member's_sign": {"agree": 3, "disagree": 0}, "on_each_pair's_order": {"agree": 3, "disagree": 0}, "mean_difference": 0.44, "mean_absolute_difference_as_percent_of_the_mean_size": 3.7, "mean_absolute_difference_in_changes_between_members_as_percent_of_their_mean_size": 10.2}, "CCSD(T) against ωB97M-V": {"on_each_member's_sign": {"agree": 2, "disagree": 0}, "on_each_pair's_order": {"agree": 1, "disagree": 0}, "mean_difference": 0.125, "mean_absolute_difference_as_percent_of_the_mean_size": 1.0, "mean_absolute_difference_in_changes_between_members_as_percent_of_their_mean_size": 2.6}}}, {"quantity": "the threshold at 0 K of dissociative attachment, with the electron on what remains, in eV", "methods_and_checks": ["A threshold is the least energy that an electron has to bring for the parts at rest, with no barrier or resonance calculated, and a negative one means that the step gives out energy. Single points in PySCF, in a triple-zeta basis with diffuse functions (quadruple zeta for CCSD(T)), on ωB97X-D3(BJ) structures, with a shared spin–orbit shift and, unless the value is vertical, zero-point energy. A member may never have been made. Each ion has the lowest form that any start reached. Other isomers weren't searched for, and may lie lower. Thresholds of attachment aren't checked against measurements."], "members": [{"member": "e⁻ + MoO2 → MoO⁻ + O (X = O)", "note": "The methods disagree on the spin of MoO⁻: the sextet is lower in PBE0-D3(BJ) and r²SCAN-D4, by up to 0.23 eV. The relaxed MoO⁻ is taken as the quartet in every method.", "ωB97M-V": 5.07, "PBE0-D3(BJ)": 5.24, "r²SCAN-D4": 5.67, "B2GP-PLYP-D3(BJ)": 5.59, "CCSD(T)": 5.24}, {"member": "e⁻ + MoS2 → MoS⁻ + S (X = S)", "note": "CCSD(T) is unsure, since its triples move it by 0.80 eV for this value. In the reference determinant of B2GP-PLYP-D3(BJ), MoS2 is a mixture of spins (⟨S²⟩ is 2.17, against 2.00 for a pure triplet), which makes B2GP-PLYP-D3(BJ) less sure.", "ωB97M-V": 2.93, "PBE0-D3(BJ)": 2.98, "r²SCAN-D4": 3.17, "B2GP-PLYP-D3(BJ)": 3.48, "CCSD(T)": 3.2}, {"member": "e⁻ + Mo(NtBu)2 → Mo(NtBu)⁻ + NtBu (X = NtBu, tert-butylimido)", "note": "The methods disagree on the spin of Mo(NtBu)2: the singlet is lower in B2GP-PLYP-D3(BJ), by up to 0.08 eV. The relaxed Mo(NtBu)2 is taken as the triplet in every method. In the reference determinant of B2GP-PLYP-D3(BJ), Mo(NtBu)⁻ is a mixture of spins (⟨S²⟩ is 4.26, against 3.75 for a pure quartet), which makes B2GP-PLYP-D3(BJ) less sure.", "ωB97M-V": 3.75, "PBE0-D3(BJ)": 3.94, "r²SCAN-D4": 4.03, "B2GP-PLYP-D3(BJ)": 4.5}], "agreement": {"margin": 0.05, "all methods": {"on_each_member's_sign": {"agree": 3, "disagree": 0}, "on_each_pair's_order": {"agree": 3, "disagree": 0}}, "PBE0-D3(BJ) against ωB97M-V": {"on_each_member's_sign": {"agree": 3, "disagree": 0}, "on_each_pair's_order": {"agree": 3, "disagree": 0}, "mean_difference": 0.137, "mean_absolute_difference_as_percent_of_the_mean_size": 3.5, "mean_absolute_difference_in_changes_between_members_as_percent_of_their_mean_size": 6.5}, "r²SCAN-D4 against ωB97M-V": {"on_each_member's_sign": {"agree": 3, "disagree": 0}, "on_each_pair's_order": {"agree": 3, "disagree": 0}, "mean_difference": 0.373, "mean_absolute_difference_as_percent_of_the_mean_size": 9.5, "mean_absolute_difference_in_changes_between_members_as_percent_of_their_mean_size": 16.8}, "B2GP-PLYP-D3(BJ) against ωB97M-V": {"on_each_member's_sign": {"agree": 3, "disagree": 0}, "on_each_pair's_order": {"agree": 3, "disagree": 0}, "mean_difference": 0.607, "mean_absolute_difference_as_percent_of_the_mean_size": 15.5, "mean_absolute_difference_in_changes_between_members_as_percent_of_their_mean_size": 10.7}, "CCSD(T) against ωB97M-V": {"on_each_member's_sign": {"agree": 2, "disagree": 0}, "on_each_pair's_order": {"agree": 1, "disagree": 0}, "mean_difference": 0.22, "mean_absolute_difference_as_percent_of_the_mean_size": 5.5, "mean_absolute_difference_in_changes_between_members_as_percent_of_their_mean_size": 4.7}}}]}